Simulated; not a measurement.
{"formula": "La2Rh4SnAs3", "space_group": "P-4m2", "property": "electric field gradients and quadrupole couplings", "method": {"name": "r²SCAN", "program": "dft", "known_error": "In our tests on 74 crystals, 83 quadrupole couplings of various elements lay typically 10% from the measured ones, and within 25% four times in five, though small ones can be far off."}, "notes": ["The gradients are for atoms at rest. Vzz is the tensor's principal value of largest size. A coupling is the size of eQVzz/h, for the isotope's tabulated quadrupole moment Q (Stone, IAEA, INDC(NDS)-0833, 2021). A site's number counts its element's sites in the structure's order.", "Spin–orbit coupling is left out, which can move the gradients at and beside Sn. In our tests it moved some heavy elements' by next to nothing, and Bi's in Bi₂Se₃ by over half."], "caution": "Some of these results are doubtful; see the notes after them.", "structure": {"cell": {"a": 4.273, "c": 10.553}, "sites": [["La", "2g", 0, 0.5, 0.2422], ["Rh", "1a", 0, 0, 0], ["Rh", "1b", 0.5, 0.5, 0], ["Rh", "2g", 0, 0.5, 0.6399], ["Sn", "1c", 0.5, 0.5, 0.5], ["As", "1d", 0, 0, 0.5], ["As", "2g", 0, 0.5, 0.8695]], "relaxed_in": "r²SCAN", "starting_structure": "a calculated one from the Alexandria database"}, "values": {"sites": {"La": {"Vzz_1e21_V_per_m2": -4.98, "asymmetry": 0.89, "isotope": "139La", "quadrupole_coupling_size_MHz": 24.8, "highest_NQR_line_MHz": 4.86}, "Rh1": {"Vzz_1e21_V_per_m2": -3.63, "asymmetry": 0.0}, "Rh2": {"Vzz_1e21_V_per_m2": -3.85, "asymmetry": 0.0}, "Rh3": {"Vzz_1e21_V_per_m2": -2.82, "asymmetry": 0.27}, "Sn": {"Vzz_1e21_V_per_m2": -18.4, "asymmetry": 0.0}, "As1": {"Vzz_1e21_V_per_m2": -7.97, "asymmetry": 0.0, "Vzz_axis": "along c", "isotope": "75As", "quadrupole_coupling_size_MHz": 59.9, "highest_NQR_line_MHz": 30.0}, "As2": {"Vzz_1e21_V_per_m2": -3.15, "asymmetry": 0.42, "Vzz_axis": "along c (towards a neighbouring Rh)", "isotope": "75As", "quadrupole_coupling_size_MHz": 23.7, "highest_NQR_line_MHz": 12.2}}}, "ground_state": {"method": "r²SCAN", "program": "dft", "energy_above_hull_meV_per_atom": 72, "magnetic_order": "none"}, "notes_on_the_results": {"notes": ["By Löwdin's projections, As1's p orbital along the axis of Vzz holds 1.26 electrons, and the two across it 1.12 each on average; As2's p orbital along the axis of Vzz holds 1.20 electrons, and the two across it 1.19 each on average. These counts move charge from anions to cations, so they compare only between sites with like neighbours, and to about 0.03 electron. In our tests an imbalance of under 0.2 electron followed the gradient poorly.", "At La, Rh1, Rh2, Rh3 and Sn, a coarser mesh of k-points may change the gradient by up to a quarter, or by 0.04 × 10²¹ V/m² where it is small.", "Where the asymmetry is near 1, Vzz's sign and axis say little."]}, "run_times": {"this_property": ["r²SCAN single point with electric field gradients (10 atoms, 2,000 k-points): 26 s on 16 vCPUs (AMD EPYC).", "r²SCAN single point with electric field gradients (10 atoms, 968 k-points): 56 s on 4 vCPUs (AMD EPYC).", "r²SCAN single point (10 atoms, 432 k-points): 43 s on 4 vCPUs (AMD EPYC).", "Together these used 14 vCPU-minutes."]}}